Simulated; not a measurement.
{"formula": "Gd2US5", "space_group": "Pnma", "property": "refractive index and optical absorption", "method": {"name": "r²SCAN by independent particles, moved to HSE06's gap, without excitons, local fields, phonons or spin–orbit coupling", "program": "dft", "known_error": "In our test on PbTe, whose gap spin–orbit coupling nearly closes, this method falsely made it a solar cell of 28% efficiency."}, "notes": ["Spin–orbit coupling, which is left out, splits a partly filled f shell, and may change the gap and this spectrum markedly.", "The onsets share the error of HSE06's gap. We have no test on such magnets, and in our tests on four magnetic dioxides of actinides HSE06 missed the measured gap by 0.3 eV on average.", "The remaining notes are on the crystal's structure and ground state.", "A partly filled 5f shell has several states in r²SCAN, and a calculation can end in one that is up to 0.1 eV per atom above the lowest, with another gap and another ranking of the magnetic orders.", "The ground state's moments on uranium are the spins alone, without the orbital moments that spin–orbit coupling brings. The real moments on uranium, and their order, may be quite different, or they may vanish.", "r²SCAN puts the filled 5f levels of uranium too high and the empty ones too low, so the real gap may be much wider than r²SCAN's.", "With spin–orbit coupling a gap in r²SCAN is usually too narrow, so it needn't be nearer the real one than the gap without.", "r²SCAN can choose the wrong magnetic order, or give one to a crystal that really has none."], "caution": "Some of these results are doubtful; see the notes after them.", "values": {"refractive_index_at_long_wavelengths": 2.73, "electronic_permittivity": 7.45, "refractive_index_at_589_nm": 2.97, "refractive_index_at_589_nm_by_polarisation": {"along a": 2.94, "along b": 2.95, "along c": 3.01}, "birefringence_at_long_wavelengths": 0.146, "birefringence_at_589_nm": 0.078, "abbe_number": null, "onset_of_direct_absorption_at_1_per_μm_eV": 1.68, "onset_above_band_gap_eV": 0.08, "onset_of_direct_absorption_at_10_per_μm_eV": 2.82, "direct_absorption_at_589_nm_per_μm": 2.1, "efficiency_of_an_ideal_solar_cell_0.5_μm_thick_by_direct_absorption_percent": 27.3}, "structure": {"cell": {"a": 11.763, "b": 8.013, "c": 7.449}, "sites": [["Gd", "8d", 0.1784, 0.0011, 0.0153], ["U", "4c", 0.489, 0.25, 0.0768], ["S", "4c", 0.2164, 0.25, 0.2973], ["S", "4c", 0.3149, 0.25, 0.8264], ["S", "4c", 0.4996, 0.25, 0.4604], ["S", "8d", 0.0998, 0.0436, 0.6601]], "relaxed_in": "r²SCAN", "starting_structure": "a calculated one from the Materials Project"}, "ground_state": {"method": "r²SCAN", "program": "dft", "energy_above_hull_meV_per_atom": 0, "magnetic_order": "ferrimagnetic", "kind_of_order_is_decided_in_this_method": false}, "notes_on_the_results": {"notes": ["Spin–orbit coupling takes much of r²SCAN's gap, so this spectrum, which lacks it, may be far from the real one.", "Every transition is moved up by 1.36 eV, which makes the least direct gap 1.61 eV, as in HSE06. That is also its band gap.", "The transition across r²SCAN's least direct gap, at Γ, is weak: its Kane energy 2|p|²/m is 0.02 eV, as a mean over polarisations (0.00 along a, 0.07 along b and 0.00 along c). The first transition at that point whose mean Kane energy is 1 eV or more lies 2.29 eV higher.", "Some polarisation reaches 1 per μm at 1.62 eV, and at 2.02 eV all of them do, a spread of 0.40 eV. By axis, it is first reached at 1.98 eV along a, 1.62 eV along b and 2.02 eV along c.", "Up to 9 eV, the mean ε₂, smoothed by 0.1 eV, has peaks of 1.2 at 1.9 eV, 1.8 at 2.5 eV and 9.4 at 7.1 eV.", "Light of 589 nm lies above the direct gap, so the index there is the real part of a complex one, which we haven't tested and which can change fast with the wavelength. The mean index doesn't rise from 656 nm to 486, where it is 3.01 and 2.94, so it has no Abbe number.", "Sunlight (AM1.5G) offers 25.2 mA/cm² above the band gap of 1.61 eV, of which a film 500 nm thick on a mirror, with no reflection at its front, absorbs 22.7. With only the radiative loss of a perfect absorber with that gap, a film's efficiency would be 27.3%. That is as uncertain as the absorption near the edge.", "The shift exceeds the gap that it corrects, so the strength of the absorption near the edge is uncertain. Where that absorption is strong, the index is uncertain too, even at long wavelengths. In a magnet one shift for all transitions is crude, and those within an ion's own shell, which colour many such crystals, are missing. With uranium, spin–orbit coupling could lower the edge by anything from almost nothing to about 1.2 eV, and no value from this spectrum is corrected for that. If p, d or f levels of uranium form a band edge, spin–orbit coupling mixes them, which can brighten a weak or forbidden transition, though not one that parity forbids, and can shrink the spread between polarisations. r²SCAN misplaces the f levels of Gd and uranium, so the transitions from or to them are unreliable.", "The remaining notes are on the crystal's structure and ground state.", "The magnetic order is undecided, since the lowest states are too close to rank with confidence.", "The gap depends on the order: in r²SCAN and on the same k-points, another state, with opposed spins and no net moment, has a gap that is 0.13 eV wider."]}, "run_times": {"this_property": ["HSE06 single point with band energies, 2 runs (32 atoms, 18 k-points, bands at 6 k-points, spin-polarised): 27 to 30 min each on 32 vCPUs (AMD EPYC).", "PBEsol+U single point, 2 runs (32 atoms, 4 k-points, spin-polarised): 1.7 to 3.0 min each on 4 vCPUs (AMD EPYC).", "PBEsol+U search for the lowest filling of the orbitals (32 atoms, 4 k-points, spin-polarised, light settings): 6.3 min on 4 vCPUs (AMD EPYC).", "r²SCAN single point with independent-particle optics, 2 runs (32 atoms, 64 k-points, spin-polarised): 10 min (1 k-point for the optics, 183 empty bands) and 79 min (276 empty bands, k·p interpolation between the k-points) on 16 vCPUs (AMD EPYC).", "Together these used 55 vCPU-hours."]}}